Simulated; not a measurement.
{"material": "amorphous SiO₂/largely crystalline HfO₂ with an oxide layer of Ti", "family": "dipole layers between amorphous silica and largely crystalline hafnia", "design": {"dopant": "Ti", "codopant": null, "share": 50}, "added_cations_1e14_per_cm2": {"Ti": 7.26}, "method": "Learned potentials made this structure. NEP89 quenched the two films, and PET-MAD relaxed them, and then, with every mass set to 25 u, melted the middle of the stack at 5000 K, held it at 3200 K for 4.5 ps, cooled it to 1400 K in 9 ps and then to 100 K, and relaxed it. r²SCAN at 500 eV (PAW, Γ point, dipole correction) then relaxed it for up to 12 steps, towards 0.12 eV/Å. Atoms tagged 0 stayed where the potentials put them, and those tagged 2 moved as one body. The undoped stacks' and crystalline oxides' values were calculated beforehand in the DFT code, with the same PAW files. A threshold shift is the vacuum step of a blank, which is the same stack with a layer of HfO₂, less this stack's.", "check_against_measurements": "This method missed its check: for six elements, differences between mean shifts were 0.32 V off, where 0.25 was allowed and predicting no change gives 0.44. That supports a large change's direction, and not its size. The other quantities are unchecked. Measured with Ti alone, in other stacks: about +0.25 V for 1 nm of its oxide (Maeng et al., Applied Physics Letters 96, 082905, 2010).", "limits": "There is no silicon channel, gate metal or fixed charge, and the layer was put at the interface by hand. The potentials have no explicit long-range electrostatics. PET-MAD's energies favour large dipoles more than r²SCAN's do, so it probably exaggerates differences between layers. The slab's free faces can set its gap. The melt's height is fixed by an assumed volume for each oxide, which the added thickness mostly repeats.", "note": "This is one small glass. Its step scatters from glass to glass by 0.6 to 1.2 V, depending on the layer, so only the mean of many is a prediction. A state's shares are as the DFT code divides it among the atoms, and another division would give other shares.", "zero_of_the_shifts": "The blank only adds HfO₂ to HfO₂, which should shift nothing, yet its vacuum step lies 0.26 ± 0.05 V from that of the stack with no layer, for an unknown cause. So the zero of these shifts is unsure by about that much, and those from the blank were mostly more negative than the measured ones. This layer's mean shift is negative from the blank and positive from the stack with no layer, so the calculation doesn't show which way it moves a threshold.", "threshold_shift_of_all_cells_V": {"mean": -0.029, "standard_error": 0.062, "cells": 127, "mean_from_the_stack_with_no_layer": 0.234}, "r2SCAN": {"vacuum_step_hafnia_less_silica_eV": -1.658, "slab_gap_eV": 3.539, "highest_filled_state_shares": {"O": 0.95, "Si": 0.0, "Hf": 0.05, "Ti": 0.0}, "lowest_empty_state_shares": {"O": 0.2, "Si": 0.01, "Hf": 0.05, "Ti": 0.74}, "threshold_shift_V": 0.642, "largest_force_left_eV_per_angstrom": 0.115, "dopants": {"Ti": {"effective_coordination_number": 4.25, "oxygen_bond_angstrom": 1.858, "share_of_its_oxygens_on_Si": 0.5, "share_of_its_oxygens_on_Hf": 0.44}}, "Si_O_Si_bridges": 39, "oxygens_on_one_Si": 18, "O_O_bonds": 0}, "structure_from_the_learned_potentials": {"cell_angstrom": [10.5, 10.5, 29.0], "elements": "O Si O O O Si Si Si Si O O Si O O O O Si O O O O O O Si O Si O O O O O Si O O O O Si O O Si O O Si O Si Si O O O Si Si Si Si O Si Si O Si O O O Si Si O O O O O O O O O O Hf O O O Hf Hf Hf O O O Hf O O O O Hf Hf Hf Hf O Hf Hf O O O O O Hf Hf O O O Hf Hf Hf O O O O O O O Hf O O O O O O O Hf O O Hf Hf Hf O O Hf O O O O Hf O O O O O O Hf Ti O O O Ti O Ti O O Ti O O O Ti O O O Ti Ti O O O Ti O", "tags": "100111011111110000011000110101110111101010111000010100011101000001110001222211122121211111112122112221212221222211121112211212122111221122112212111111111111111111111111", "positions_angstrom": [[7.442, 9.364, 11.586], [4.524, 10.298, 5.923], [1.972, 4.996, 6.469], [3.134, 10.407, 9.85], [2.35, 3.531, 10.765], [5.89, 2.402, 10.979], [3.104, 3.962, 7.039], [1.091, 4.399, 13.615], [5.908, 9.76, 11.274], [1.056, 8.805, 9.899], [8.307, 6.536, 13.01], [9.793, 6.394, 12.377], [5.883, 0.872, 11.365], [9.883, 1.305, 14.964], [4.598, 0.019, 7.561], [3.506, 0.895, 5.26], [0.924, 6.164, 6.934], [7.426, 4.479, 6.316], [9.435, 8.549, 8.633], [2.325, 5.458, 13.624], [9.919, 9.596, 12.298], [1.912, 10.171, 6.864], [0.801, 6.593, 8.503], [9.848, 1.529, 6.267], [10.387, 4.899, 12.625], [8.144, 4.202, 15.56], [3.828, 8.836, 5.699], [8.233, 3.133, 14.337], [4.62, 3.964, 6.372], [5.001, 9.198, 12.473], [4.384, 5.25, 10.773], [0.019, 7.651, 9.477], [3.237, 8.404, 8.217], [7.291, 2.739, 10.206], [5.771, 3.523, 12.174], [3.051, 8.009, 14.132], [1.807, 9.976, 10.669], [7.57, 10.186, 7.516], [7.448, 0.514, 14.867], [2.565, 8.672, 6.743], [0.231, 7.245, 13.408], [9.697, 3.078, 6.674], [8.514, 1.535, 14.144], [5.666, 6.158, 12.885], [5.716, 5.103, 11.682], [2.15, 1.126, 6.143], [9.974, 0.565, 7.58], [9.91, 5.659, 6.55], [6.497, 2.114, 6.903], [3.659, 4.03, 9.985], [7.138, 0.727, 6.333], [8.711, 10.396, 11.553], [8.919, 4.444, 7.022], [8.658, 4.427, 8.64], [4.135, 9.626, 8.846], [7.347, 4.218, 9.543], [5.406, 9.245, 9.796], [2.852, 6.537, 14.758], [6.092, 4.233, 8.518], [1.05, 0.87, 10.965], [2.488, 2.455, 7.038], [8.942, 10.105, 8.398], [6.124, 3.7, 6.975], [1.508, 7.546, 6.26], [8.492, 1.073, 5.488], [7.035, 5.307, 10.703], [8.868, 0.198, 9.944], [9.939, 6.892, 10.812], [3.309, 4.565, 8.504], [6.03, 0.002, 5.387], [0.724, 1.404, 5.41], [4.607, 2.682, 10.013], [3.6, 2.74, 21.922], [5.35, 3.857, 22.204], [0.103, 5.267, 21.722], [5.344, 5.228, 23.673], [1.78, 9.289, 20.045], [7.253, 0.317, 19.569], [6.834, 5.778, 19.608], [7.103, 1.274, 23.313], [7.101, 0.017, 21.731], [1.744, 1.391, 19.832], [1.849, 10.478, 23.685], [4.971, 4.437, 16.528], [7.098, 7.991, 21.914], [8.064, 10.206, 17.864], [8.944, 9.3, 20.031], [0.356, 9.581, 17.892], [1.858, 8.0, 18.289], [3.388, 0.191, 19.669], [0.05, 5.528, 19.591], [1.981, 2.808, 18.338], [3.588, 5.268, 21.722], [0.52, 0.504, 16.296], [8.854, 3.856, 22.206], [8.847, 5.23, 23.674], [6.548, 8.114, 14.975], [8.945, 1.369, 20.066], [8.856, 10.478, 23.683], [5.351, 10.478, 23.686], [5.348, 9.108, 22.214], [3.658, 5.45, 19.584], [3.597, 0.016, 21.73], [1.804, 6.619, 19.762], [0.103, 2.741, 21.924], [3.594, 6.519, 23.307], [1.851, 3.858, 22.21], [0.054, 0.261, 19.618], [0.102, 0.018, 21.726], [0.096, 7.992, 21.917], [5.354, 2.421, 23.733], [1.843, 7.671, 23.737], [8.915, 4.049, 19.901], [5.245, 6.949, 19.931], [5.346, 9.724, 19.893], [3.602, 1.271, 23.313], [6.983, 7.681, 18.08], [8.778, 6.578, 19.589], [6.7, 4.951, 15.25], [1.853, 2.42, 23.74], [5.348, 7.668, 23.735], [8.848, 8.693, 16.149], [6.164, 5.1, 17.897], [7.095, 6.521, 23.302], [0.501, 4.413, 17.9], [7.093, 5.267, 21.718], [5.123, 8.348, 18.304], [8.848, 9.109, 22.21], [0.102, 1.269, 23.314], [4.159, 5.864, 15.431], [5.302, 4.338, 20.171], [8.912, 8.266, 18.171], [7.104, 2.742, 21.92], [8.844, 7.67, 23.734], [2.2, 1.511, 16.641], [1.91, 4.072, 20.055], [1.846, 9.109, 22.21], [3.596, 7.991, 21.923], [3.389, 4.27, 17.871], [3.895, 1.664, 18.494], [1.847, 5.229, 23.684], [8.852, 2.421, 23.74], [10.424, 1.76, 18.046], [0.096, 6.522, 23.307], [7.286, 9.585, 15.976], [2.13, 9.272, 12.13], [3.308, 9.525, 18.007], [8.341, 3.441, 16.962], [0.291, 5.517, 16.386], [3.63, 7.004, 18.042], [8.661, 2.713, 18.629], [4.963, 2.472, 16.108], [9.078, 5.559, 15.67], [4.256, 0.919, 16.603], [0.06, 6.96, 17.911], [1.712, 6.7, 15.989], [0.756, 4.255, 15.208], [0.734, 8.938, 13.353], [6.964, 2.092, 18.808], [4.006, 0.025, 15.056], [3.329, 0.959, 12.618], [2.152, 2.056, 11.844], [6.894, 6.576, 14.153], [8.522, 1.203, 12.534], [1.135, 9.737, 14.893], [1.379, 2.868, 13.23], [3.618, 9.752, 13.475], [5.649, 10.013, 17.065]]}, "structure_after_r2SCAN": {"cell_angstrom": [10.5, 10.5, 29.0], "elements": "O Si O O O Si Si Si Si O O Si O O O O Si O O O O O O Si O Si O O O O O Si O O O O Si O O Si O O Si O Si Si O O O Si Si Si Si O Si Si O Si O O O Si Si O O O O O O O O O O Hf O O O Hf Hf Hf O O O Hf O O O O Hf Hf Hf Hf O Hf Hf O O O O O Hf Hf O O O Hf Hf Hf O O O O O O O Hf O O O O O O O Hf O O Hf Hf Hf O O Hf O O O O Hf O O O O O O Hf Ti O O O Ti O Ti O O Ti O O O Ti O O O Ti Ti O O O Ti O", "tags": "100111011111110000011000110101110111101010111000010100011101000001110001222211122121211111112122112221212221222211121112211212122111221122112212111111111111111111111111", "positions_angstrom": [[7.42, 9.397, 11.589], [4.524, 10.298, 5.923], [1.972, 4.996, 6.469], [3.135, 10.445, 9.814], [2.298, 3.647, 10.773], [5.849, 2.441, 10.993], [3.104, 3.962, 7.039], [0.962, 4.425, 13.486], [5.892, 9.802, 11.262], [1.06, 8.839, 9.841], [8.21, 6.681, 12.917], [9.701, 6.46, 12.329], [5.841, 0.908, 11.376], [9.759, 1.402, 14.819], [4.598, 0.019, 7.561], [3.506, 0.895, 5.26], [0.924, 6.164, 6.934], [7.426, 4.479, 6.316], [9.435, 8.549, 8.633], [2.208, 5.477, 13.463], [9.915, 9.639, 12.267], [1.912, 10.171, 6.864], [0.801, 6.593, 8.503], [9.848, 1.529, 6.267], [10.235, 4.935, 12.535], [8.015, 4.303, 15.357], [3.828, 8.836, 5.699], [8.131, 3.238, 14.138], [4.62, 3.964, 6.372], [4.962, 9.226, 12.438], [4.381, 5.305, 10.732], [0.028, 7.671, 9.454], [3.237, 8.404, 8.217], [7.252, 2.76, 10.22], [5.738, 3.588, 12.17], [2.848, 8.074, 13.95], [1.776, 10.044, 10.586], [7.57, 10.186, 7.516], [7.303, 0.64, 14.697], [2.565, 8.672, 6.743], [0.142, 7.268, 13.388], [9.697, 3.078, 6.674], [8.402, 1.635, 13.994], [5.606, 6.261, 12.803], [5.706, 5.158, 11.646], [2.15, 1.126, 6.143], [9.974, 0.565, 7.58], [9.91, 5.659, 6.55], [6.497, 2.114, 6.903], [3.632, 4.077, 9.994], [7.138, 0.727, 6.333], [8.699, 10.413, 11.516], [8.919, 4.444, 7.022], [8.658, 4.427, 8.64], [4.135, 9.626, 8.846], [7.345, 4.226, 9.539], [5.409, 9.262, 9.792], [2.712, 6.592, 14.571], [6.092, 4.233, 8.518], [1.015, 0.944, 10.828], [2.488, 2.455, 7.038], [8.942, 10.105, 8.398], [6.124, 3.7, 6.975], [1.508, 7.546, 6.26], [8.492, 1.073, 5.488], [7.037, 5.335, 10.686], [8.85, 0.208, 9.92], [9.918, 6.947, 10.782], [3.309, 4.565, 8.504], [6.03, 0.002, 5.387], [0.724, 1.404, 5.41], [4.545, 2.71, 10.052], [3.441, 2.906, 21.695], [5.191, 4.023, 21.977], [-0.055, 5.433, 21.495], [5.185, 5.394, 23.446], [1.625, 9.439, 19.826], [7.073, 0.418, 19.3], [6.682, 5.947, 19.397], [6.944, 1.44, 23.086], [6.942, 0.183, 21.504], [1.595, 1.534, 19.604], [1.69, 10.643, 23.458], [4.852, 4.551, 16.324], [6.939, 8.157, 21.687], [8.016, 10.356, 17.624], [8.787, 9.444, 19.812], [0.219, 9.71, 17.684], [1.717, 8.132, 18.066], [3.231, 0.329, 19.456], [-0.093, 5.672, 19.379], [1.841, 2.962, 18.131], [3.43, 5.434, 21.495], [0.421, 0.651, 16.135], [8.695, 4.021, 21.98], [8.688, 5.396, 23.447], [6.323, 8.239, 14.916], [8.763, 1.494, 19.836], [8.697, 10.644, 23.456], [5.192, 10.644, 23.46], [5.189, 9.274, 21.987], [3.512, 5.598, 19.362], [3.438, 0.182, 21.503], [1.653, 6.772, 19.545], [-0.056, 2.906, 21.697], [3.435, 6.685, 23.08], [1.692, 4.024, 21.983], [-0.105, 0.409, 19.402], [-0.057, 0.184, 21.499], [-0.062, 8.158, 21.69], [5.195, 2.586, 23.506], [1.684, 7.837, 23.51], [8.768, 4.19, 19.687], [5.078, 7.102, 19.721], [5.181, 9.846, 19.713], [3.443, 1.437, 23.086], [6.846, 7.86, 17.931], [8.643, 6.719, 19.376], [6.57, 5.046, 15.063], [1.694, 2.586, 23.513], [5.19, 7.834, 23.508], [8.674, 8.749, 15.937], [6.02, 5.29, 17.677], [6.937, 6.687, 23.076], [0.352, 4.545, 17.709], [6.934, 5.432, 21.491], [4.97, 8.478, 18.11], [8.69, 9.274, 21.983], [-0.056, 1.435, 23.087], [4.043, 5.972, 15.238], [5.152, 4.494, 19.941], [8.791, 8.388, 17.963], [6.946, 2.907, 21.692], [8.685, 7.836, 23.507], [2.095, 1.662, 16.459], [1.767, 4.225, 19.839], [1.688, 9.274, 21.983], [3.437, 8.157, 21.696], [3.262, 4.404, 17.66], [3.782, 1.811, 18.318], [1.688, 5.394, 23.457], [8.693, 2.587, 23.513], [10.284, 1.9, 17.844], [-0.062, 6.688, 23.08], [7.149, 9.718, 15.827], [2.079, 9.372, 12.056], [3.166, 9.67, 17.791], [8.189, 3.548, 16.757], [0.146, 5.641, 16.194], [3.481, 7.141, 17.818], [8.5, 2.836, 18.439], [4.851, 2.588, 15.896], [8.934, 5.668, 15.462], [4.153, 1.065, 16.467], [-0.078, 7.088, 17.69], [1.594, 6.768, 15.808], [0.624, 4.326, 15.082], [0.736, 8.947, 13.31], [6.797, 2.208, 18.591], [3.939, 0.046, 14.978], [3.271, 1.04, 12.554], [2.081, 2.118, 11.764], [6.802, 6.728, 14.071], [8.491, 1.264, 12.411], [1.085, 9.827, 14.826], [1.239, 2.882, 13.142], [3.561, 9.83, 13.376], [5.574, 10.226, 17.016]]}, "run_times": ["melt and quench of 2 cells with the learned potential PET-MAD, 64 runs (168 atoms): 2,288 to 5,323 s each on 4 vCPUs (AMD EPYC, Intel Xeon).", "r²SCAN relaxation, 128 runs (168 atoms): 71 to 881 s each on 16 vCPUs (AMD EPYC, Intel Xeon).", "HSE06 single point, 4 runs (168 atoms): 429 to 846 s each on 16 vCPUs (AMD EPYC, Intel Xeon)."]}